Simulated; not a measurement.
{"reaction": "NbO(NEtMe)3 → NbO(NEtMe)2 + NEtMe", "what": "Loss of NEtMe from tris(ethylmethylamido)oxoniobium as a radical, in the gas", "ligands": {"NEtMe": "ethylmethylamido"}, "about": "Each species is calculated as one uncharged molecule in vacuum, in its lowest form found, whatever its form in a real solid, liquid or vapour. Molecules are chosen to fill series, and some have never been made.", "series": ["Loss of NEtMe from MO(NEtMe)3 as a radical, in the gas", "Loss of X from Nb(O)X3 as a radical, in the gas"], "method": {"program": "The DFT code, in Gaussian basis sets, with all electrons and scalar relativity (X2C).", "structures": "Shapes, conformers and spins were searched with the learned potential OrbMol-v2. The lowest few of each spin were then relaxed in PBE0-D3(BJ), which also gave the harmonic vibrations. That used x2c-TZVPPall on C and H, and the energies' basis on other atoms.", "energies": "Single points on those structures, each with a search for lower electronic states, in x2c-TZVPPall (quadruple zeta from K on) with added diffuse functions, and with no counterpoise correction. Open shells are unrestricted, and so is a singlet where that lowers it. Each species has the spin that is lowest in ωB97M-V, which is the main method. ωB97M(2) is a double hybrid. Its second-order term can fail badly for a partly filled d shell, above all in the first row.", "CCSD(T)": "On restricted Hartree–Fock orbitals, in x2c-TZVPPall, plus MP2's change on going to x2c-QZVPPall with added diffuse functions. Hf to Hg instead have cc-pwCVTZ-PP and cc-pwCVQZ-PP, with core potentials. The valence is correlated, with any shells just under it, and the rest is frozen. It isn't extrapolated to a complete basis.", "thermal_terms": "An ideal gas at 1 bar, of rigid rotors with PBE0-D3(BJ)'s unscaled harmonic vibrations. The entropy of modes under about 100 cm⁻¹ is damped by Grimme's formula. Only one conformer counts, so entropies and free energies of floppy molecules are rough. All the methods share these terms, and the spin–orbit shift.", "charges_and_bond_orders": "Intrinsic charges and spin populations come from the DFT code's own form of intrinsic atomic orbitals, and bond orders are Wiberg–Mayer indices in similar orbitals.", "spin_orbit_coupling": "Its shift is that of self-consistent two-component PBE0, in a triple-zeta basis with spin–orbit core potentials on heavy atoms. A light degenerate radical has its first-order lowering instead, and a free F, Cl or Br atom has its hydride's shift plus that lowering (an atom's from the DFT code's built-in PBE atom)."}, "check_against_measurements": "This reaction counts as unchecked, as the check had too few cases like it. On 30 measured transition metals' bond enthalpies (nearly all to F, Cl or methyl, and none of them to Zr or Hf), ωB97M-V is off by a mean of 18 kJ/mol (4.8%), and passes the marks that were set beforehand.", "check_of_the_search": "Of 139 random reactions that were searched again, with 2.5 times the effort and other random starts, 0 of 263 species and 2 of 32 saddles came out over 4 kJ/mol lower. The largest fall in a barrier was 41 kJ/mol (13%). The reaction enthalpies moved by a mean of 0.1 kJ/mol (0.04%). That leaves out 1 whose repeat hadn't ended.", "products_less_reactants": {"enthalpy_at_298_K_kJ_per_mol": {"ωB97M-V": 346.3, "PBE0-D3(BJ)": 338.7, "r²SCAN-D4": 327.5, "ωB97M(2)": 355.1, "CCSD(T)": 354.2}, "agreement": "The 5 values agree on its sign. They span 28 kJ/mol, or 8% of ωB97M-V's.", "its_parts_kJ_per_mol": {"ωB97M-V electronic energy": 357.3, "spin–orbit shift": -0.1, "PBE0-D3(BJ) zero-point energy": -12.0, "heating to 298 K": 1.0}, "PBE0-D3(BJ)_entropy_at_298_K_J_per_mol_K": 215, "ωB97M-V_Gibbs_energy_at_1_bar_kJ_per_mol": {"298 K": 282, "500 K": 238, "700 K": 194}, "D3(BJ)_dispersion's_part_of_PBE0's_value_kJ_per_mol": 27.9}, "the_broken_bond_in_PBE0-D3(BJ)": {"ligand": "NEtMe", "distances_Å": {"Nb–N": 1.992}, "bond_order": 0.93, "relaxed_force_constant_N_per_m": 319, "ligand's_intrinsic_charge_e": -0.3, "ligand's_Bader_charge_e": -0.5, "electronic_energy_to_part_the_unrelaxed_fragments_kJ_per_mol": 387, "their_relaxation_afterwards_kJ_per_mol": {"the rest": -29, "the ligand": -9}}, "ceilings_on_the_rate": {"method": "A rough ceiling, as no path was searched: the equilibrium constant, times the rate at which the two products would rejoin if every collision of hard spheres 5 Å across did so, and at most kT/h. A barrier to rejoining, a change of spin or the need to line up makes the real rate lower, perhaps by powers of ten. It's the forward rate alone, in the high-pressure limit, so a small molecule at a reactor's pressure can be far slower, and a surface far faster. The rates aren't checked against measurements, and an error of 10 kJ/mol changes one 8-fold at 300 °C. The methods share their entropies, whose error can be tenfold too, and isn't in the spread.", "200 °C": {"log10_of_the_rate_per_s": {"ωB97M-V": -17.1, "PBE0-D3(BJ)": -16.3, "r²SCAN-D4": -15.1, "ωB97M(2)": -18.1, "CCSD(T)": -18.0}, "spread_across_methods_in_powers_of_ten": 3.0, "in_ωB97M-V": {"set_by": "the products' parting", "ΔH_kJ_per_mol": 345, "log10_of_the_prefactor_of_exp(−ΔH/RT)_per_s": 20.9}}, "300 °C": {"log10_of_the_rate_per_s": {"ωB97M-V": -10.5, "PBE0-D3(BJ)": -9.8, "r²SCAN-D4": -8.8, "ωB97M(2)": -11.3, "CCSD(T)": -11.2}, "spread_across_methods_in_powers_of_ten": 2.5, "in_ωB97M-V": {"set_by": "the products' parting", "ΔH_kJ_per_mol": 343, "log10_of_the_prefactor_of_exp(−ΔH/RT)_per_s": 20.8}}, "400 °C": {"log10_of_the_rate_per_s": {"ωB97M-V": -5.8, "PBE0-D3(BJ)": -5.2, "r²SCAN-D4": -4.4, "ωB97M(2)": -6.5, "CCSD(T)": -6.4}, "spread_across_methods_in_powers_of_ten": 2.1, "in_ωB97M-V": {"set_by": "the products' parting", "ΔH_kJ_per_mol": 342, "log10_of_the_prefactor_of_exp(−ΔH/RT)_per_s": 20.7}}}, "species": [{"species": "NbO(NEtMe)3", "name": "tris(ethylmethylamido)oxoniobium", "formula": "C9H24N3NbO", "spin": "singlet", "starts_relaxed": {"by the learned potential": 64, "by DFT, until clearly higher": 2}, "in_PBE0-D3(BJ)": {"bonds_to_the_centre": [{"ligand": "O", "count": 1, "distances_Å": {"Nb–O": 1.702}, "bond_order": 1.97, "relaxed_force_constant_N_per_m": 768, "ligand's_intrinsic_charge_e": -0.61}, {"ligand": "NEtMe", "count": 3, "distances_Å": {"Nb–N": 1.992}, "bond_order": 0.93, "relaxed_force_constant_N_per_m": 319, "ligand's_intrinsic_charge_e": -0.3}], "angles_degrees": {"N–Nb–N": [109], "N–Nb–O": [110]}, "centre's_charge_e": {"intrinsic": 1.5, "Bader": 2.5}, "dipole_moment_D": 3.37, "highest_filled_level_eV": -5.75, "orbital_gap_eV": 5.44, "zero_point_energy_kJ_per_mol": 876.4, "entropy_at_298_K_J_per_mol_K": 609, "strongest_harmonic_infrared_bands_[cm⁻¹,km/mol]": [[586, 144], [994, 206], [1023, 292], [2986, 499], [3032, 179]], "atoms_Å": "Nb 0.000 0.000 0.000; O -1.449 0.111 -0.886; C 0.695 1.444 3.558; C 1.235 1.692 2.158; N 0.229 1.632 1.119; C -0.617 2.802 1.064; H 1.500 1.487 4.295; H 0.228 0.459 3.611; H -0.051 2.189 3.837; H 1.740 2.668 2.119; H 2.016 0.951 1.948; H -0.021 3.708 0.886; H -1.341 2.708 0.255; H -1.178 2.955 1.994; C 1.802 -3.262 1.161; C 1.133 -2.082 1.850; N -0.057 -1.603 1.180; C -1.212 -2.450 1.377; H 1.135 -4.124 1.107; H 2.699 -3.568 1.702; H 2.086 -2.989 0.142; H 0.884 -2.347 2.888; H 1.859 -1.264 1.925; H -1.455 -2.537 2.445; H -1.057 -3.464 0.991; H -2.078 -2.032 0.865; C 3.506 1.357 -1.048; C 2.903 -0.015 -0.785; N 1.541 -0.160 -1.252; C 1.435 -0.323 -2.684; H 3.542 1.579 -2.115; H 2.908 2.129 -0.561; H 4.526 1.411 -0.662; H 3.530 -0.793 -1.243; H 2.937 -0.210 0.294; H 1.989 -1.211 -3.019; H 1.832 0.539 -3.233; H 0.392 -0.446 -2.974"}}, {"species": "NbO(NEtMe)2", "name": "bis(ethylmethylamido)oxoniobium", "formula": "C6H16N2NbO", "spin": "doublet", "⟨S²⟩_in_ωB97M-V": 0.755, "starts_relaxed": {"by the learned potential": 40, "by DFT, until clearly higher": 3}, "in_PBE0-D3(BJ)": {"bonds_to_the_centre": [{"ligand": "O", "count": 1, "distances_Å": {"Nb–O": 1.7}, "bond_order": 1.98, "relaxed_force_constant_N_per_m": 770, "ligand's_intrinsic_charge_e": -0.61}, {"ligand": "NEtMe", "count": 2, "distances_Å": {"Nb–N": 1.986}, "bond_order": 1.01, "relaxed_force_constant_N_per_m": 323, "ligand's_intrinsic_charge_e": -0.27}], "angles_degrees": {"N–Nb–N": [127], "N–Nb–O": [114, 118]}, "centre's_charge_e": {"intrinsic": 1.16, "Bader": 2.0}, "centre's_intrinsic_spin_population": 1.1, "dipole_moment_D": 3.88, "highest_filled_level_eV": -5.07, "orbital_gap_eV": 3.56, "zero_point_energy_kJ_per_mol": 586.7, "entropy_at_298_K_J_per_mol_K": 510, "strongest_harmonic_infrared_bands_[cm⁻¹,km/mol]": [[989, 234], [1025, 88], [2989, 108], [3000, 172], [3055, 93]], "atoms_Å": "Nb 0.000 0.000 0.000; O -0.470 1.446 -0.760; C -0.962 -1.850 3.443; C -1.260 -2.011 1.960; N -1.357 -0.758 1.236; C -2.601 -0.056 1.496; H -0.899 -2.826 3.929; H -0.012 -1.331 3.588; H -1.739 -1.277 3.950; H -0.481 -2.629 1.503; H -2.196 -2.571 1.830; H -3.462 -0.687 1.241; H -2.657 0.853 0.898; H -2.696 0.231 2.549; C 2.432 0.947 -2.124; C 2.825 -0.277 -1.328; N 1.807 -0.735 -0.405; C 2.248 -1.911 0.311; H 1.543 0.761 -2.728; H 2.213 1.795 -1.473; H 3.246 1.230 -2.793; H 3.746 -0.069 -0.764; H 3.072 -1.099 -2.015; H 1.496 -2.246 1.031; H 3.167 -1.712 0.876; H 2.449 -2.747 -0.372"}}, {"species": "NEtMe", "name": "ethylmethylaminyl radical", "formula": "C3H8N", "smiles": "CC[N]C", "spin": "doublet", "⟨S²⟩_in_ωB97M-V": 0.754}], "run_times": ["search over shapes, conformers and spins, with the learned potential OrbMol-v2, 3 runs (12 to 38 atoms): 22 to 781 s each on 4 vCPUs (AMD EPYC, Intel Xeon).", "PBE0-D3(BJ) relaxations and vibrations, in the DFT code, 2 runs (26 to 38 atoms): 946 to 1,101 s each on 16 vCPUs (AMD EPYC).", "single points in four functionals, with PBE0's charges and bond orders, in the DFT code, 2 runs (26 to 38 atoms): 237 to 378 s each on 16 vCPUs (AMD EPYC).", "PBE0-D3(BJ) relaxations and vibrations, in the DFT code (12 atoms): 32 s on 4 vCPUs (AMD EPYC).", "single points in four functionals, with PBE0's charges and bond orders, in the DFT code (12 atoms): 47 s on 4 vCPUs (AMD EPYC).", "PBE0 single points without and with spin–orbit coupling, in the DFT code (38 atoms): 34 s on 16 vCPUs (AMD EPYC).", "CCSD(T) in a triple-zeta basis, and MP2 in a quadruple-zeta one, in the DFT code, 2 runs (26 to 38 atoms): 94 to 112 s each on one H200.", "PBE0 single points without and with spin–orbit coupling, in the DFT code (26 atoms): 227 s on 8 vCPUs (AMD EPYC).", "PBE0 single points without and with spin–orbit coupling, in the DFT code (12 atoms): 33 s on 4 vCPUs (AMD EPYC).", "CCSD(T) in a triple-zeta basis, and MP2 in a quadruple-zeta one, in the DFT code (12 atoms): 94 s on 8 vCPUs (AMD EPYC).", "PBE0-D3(BJ) single points of the two unrelaxed fragments, in the DFT code (26 atoms): 21 s on 16 vCPUs (AMD EPYC)."]}